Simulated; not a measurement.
{"formula": "C12H14AgF6N6Sb", "space_group": "C2/c", "property": "band gap", "method": {"name": "HSE06, without phonons or spin–orbit coupling, but for the values that name the coupling", "program": "dft", "known_error": "In our tests on 80 compounds of Cu or Ag, HSE06 missed the measured gap by 0.35 eV on average, and was usually too narrow."}, "notes": ["The change that spin–orbit coupling makes to the gap is from HSE06 made self-consistent with it.", "Coordinates of k are in the reciprocal axes of the conventional cell."], "structure": {"cell": {"a": 15.161, "b": 6.679, "c": 15.936, "beta": 107.02}, "sites": [["Ag", "4c", 0.25, 0.25, 0], ["Sb", "4e", 0, 0.5571, 0.25], ["C", "8f", 0.0418, 0.042, 0.4331], ["C", "8f", 0.0558, 0.1133, 0.0736], ["C", "8f", 0.1505, 0.18, 0.5674], ["C", "8f", 0.1653, 0.3552, 0.5235], ["C", "8f", 0.231, 0.0317, 0.3483], ["C", "8f", 0.2497, 0.2006, 0.3061], ["N", "8f", 0.0971, 0.0251, 0.5246], ["N", "8f", 0.1921, 0.1582, 0.6536], ["N", "8f", 0.2242, 0.4946, 0.5662], ["H", "8f", 0.0376, 0.1072, 0.9042], ["H", "8f", 0.0541, 0.2628, 0.0452], ["H", "8f", 0.0743, 0.1387, 0.3961], ["H", "8f", 0.0971, 0.1173, 0.1419], ["H", "8f", 0.1299, 0.3854, 0.4553], ["H", "8f", 0.1822, 0.0812, 0.815], ["H", "8f", 0.2165, 0.2201, 0.2365], ["F", "4e", 0, 0.2739, 0.25], ["F", "4e", 0, 0.8401, 0.25], ["F", "8f", 0.0349, 0.4483, 0.645], ["F", "8f", 0.1254, 0.4381, 0.82]], "relaxed_in": "r²SCAN+rVV10", "starting_structure": "a measured one from the Crystallography Open Database"}, "values": {"band_gap_eV": 3.12, "gap_type": "indirect, but nearly direct", "valence_top_at": "Γ", "conduction_bottom_at": "zone-boundary point k = (0.5, 0.5, −0.5)", "least_direct_gap_eV": 3.13, "least_direct_gap_at": "zone-boundary point k = (0.5, 0.5, −0.5)", "band_gap_with_spin_orbit_eV": 3.11, "least_direct_gap_with_spin_orbit_eV": 3.13}, "ground_state": {"method": "r²SCAN+rVV10", "program": "dft", "energy_above_hull_meV_per_atom": 241, "band_gap_eV": 2.24, "band_gap_with_spin_orbit_eV": 2.24, "magnetic_order": "none"}, "notes_on_the_results": {"notes": ["The remaining notes are on the crystal's structure and ground state.", "Its volume ends 5% smaller than in the measured structure from which it began. The calculation leaves out thermal and zero-point expansion."]}, "run_times": {"this_property": ["HSE06 single point with band energies (80 atoms, 15 k-points, bands at 6 k-points): 59 s on 32 vCPUs (AMD EPYC).", "HSE06 single point with band energies (80 atoms, 9 k-points, bands at 1 k-point): 30 s on 16 vCPUs (AMD EPYC).", "HSE06+SOC single point with band energies (80 atoms, 9 k-points, bands at 1 k-point): 2.6 min on 32 vCPUs (AMD EPYC).", "Together these used 2.0 vCPU-hours."]}}